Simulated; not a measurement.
{"formula": "Ba5Ir2O10", "space_group": "C222_1", "property": "surface energy and band edges", "of": {"face": "(0 1 0)", "termination": "Ba (out of Ba3Ir2), with O at 0.14 Å, 4 O at 0.97 Å, Ba2Ir2 (out of Ba3Ir2) at 1.75 Å and 2 O at 2.47 Å beneath it as cut"}, "method": {"name": "r²SCAN on a slab, with HSE06 for the band edges that are marked so", "program": "dft", "known_error": "Magnets with a gap are untested, and on ten faces of other crystals ionisation energies were on average 0.8 eV too low in r²SCAN and 0.4 eV off in HSE06, and up to 1.7 and 1.1 too low."}, "notes": ["The slab was started in the crystal's magnetic order, and no other was tried at the face.", "The band edges are the crystal's own, and leave out the face's states in the gap.", "The moments are sizes, for each element's outermost atoms, however deep those lie. Each is within a sphere whose radius is about 0.4 of its atom's shortest bond, so a change in that bond at the face changes the value by that alone.", "The cut isn't flat, but goes round some atoms.", "The cut breaks 26.2 Ba–O (2.50 to 3.07 Å) bonds per nm², for the two new faces together.", "The slab's atoms weren't shaken in DFT, so any distortion that orders the orbitals at the face may have been missed. In our tests with a U on six faces whose ions have a choice of orbitals, shaking lowered two surface energies, by 12 and 23%.", "The slab is bare and stoichiometric. A learned potential (PET-OMat) chose its cut and starting positions, from which r²SCAN relaxed it, with its middle held. A reconstruction may have been missed.", "The values leave out spin–orbit coupling.", "The remaining notes are on the crystal's structure and ground state.", "The magnetic orders were compared without spin–orbit coupling, which is strong on Ir, and can change which is lowest.", "r²SCAN can choose the wrong magnetic order, or give one to a crystal that really has none."], "caution": "Some of these results are doubtful; see the notes after them.", "structure": {"cell": {"a": 6.002, "b": 10.365, "c": 17.827}, "sites": [["Ba", "4b", 0, 0.1655, 0.25], ["Ba", "8c", 0.0071, 0.4991, 0.3674], ["Ba", "8c", 0.0231, 0.1629, 0.0155], ["Ir", "8c", 0.0072, 0.1673, 0.6782], ["O", "4a", 0.3689, 0, 0], ["O", "4b", 0, 0.6789, 0.25], ["O", "8c", 0.0203, 0.0118, 0.6192], ["O", "8c", 0.2165, 0.2431, 0.8838], ["O", "8c", 0.2345, 0.0959, 0.7508], ["O", "8c", 0.2416, 0.2392, 0.616]], "relaxed_in": "r²SCAN", "starting_structure": "a guess, made by putting other elements into another crystal's structure, and relaxing or resizing it with learned potentials", "slab": {"atoms": 136, "thickness_A": 20.7, "surface_cell": {"a": 6.0, "b": 17.83, "gamma": 90.0}}}, "values": {"surface_energy_J_per_m2": 0.71, "ionisation_energy_eV": 2.78, "electron_affinity_eV": 2.5, "ionisation_energy_hse06_eV": 3.91, "electron_affinity_hse06_eV": 2.58, "gap_at_face_eV": 0.15, "filled_surface_states_above_valence_top_eV": 0.14, "tensile_surface_stress_averaged_over_directions_N_per_m": 0.3, "outer_atoms_move_out_from_slab_middle_A": {"Ba": -0.33}, "moment_within_spheres_of_topmost_atoms_μB": {"Ir": 0.73}, "their_moment_within_spheres_in_the_crystal_μB": {"Ir": 0.49}}, "ground_state": {"method": "r²SCAN", "program": "dft", "energy_above_hull_meV_per_atom": 0, "magnetic_order": "antiferromagnetic"}, "notes_on_the_results": {"notes": ["HSE06 was run on a mesh that is coarse for a slab with no gap, so its band edges are less sure.", "The remaining notes are on the crystal's structure and ground state.", "The crystal's relaxation began in space group Cmc2_1 with 34 atoms in the primitive cell, and didn't keep that symmetry.", "The ground state's band edges weren't searched for again with spin–orbit coupling, so its gap with that may be too wide.", "Without a U, the gap in r²SCAN of a compound with moments on an open d shell can be several times too narrow.", "By the formula's charges, its Ir has four 5d electrons, and in an octahedron spin–orbit coupling usually leaves such an ion with no moment (J = 0). So the real crystal may well have no moments on Ir, and no order of them. In our tests K₂OsBr₆ and Ba₂YIrO₆ kept their moments even with the coupling, though both are really non-magnetic (Warzanowski et al., doi:10.1103/PhysRevB.108.125120, 2023; and Hammerath et al., arXiv:1707.06027, 2017)."]}, "run_times": {"this_property": ["The learned potential PET-OMat, first guess at the structure, which DFT may not use (68 atoms): 12 s on 4 vCPUs (AMD EPYC).", "The learned potential PET-OMat, screening and relaxations of candidate slabs, 5 runs: from 9 s (at most 96 atoms) to 10 min (at most 200 atoms, 3 faces) on 16 vCPUs, summing to 22 min.", "r²SCAN relaxation in a fixed cell, 5 runs (spin-polarised, cell with vacuum): from 6.9 min (68 atoms, 12 k-points, 12 steps) to 13 min (136 atoms, 4 k-points, 15 steps) on 16 vCPUs (AMD EPYC), summing to 47 min.", "r²SCAN relaxation in a fixed cell, 3 runs (spin-polarised, cell with vacuum): from 8.3 min (204 atoms, 4 k-points, 7 steps) to 14 min (136 atoms, 18 k-points, 8 steps) on 32 vCPUs (AMD EPYC), summing to 35 min.", "r²SCAN single point, 12 runs (spin-polarised): from 82 s (68 atoms, 30 k-points) to 14 min (204 atoms, 6 k-points, cell with vacuum) on 16 vCPUs (AMD EPYC), summing to 70 min.", "r²SCAN single point (136 atoms, 36 k-points, spin-polarised, cell with vacuum): 25 min on 32 vCPUs (Intel Xeon).", "r²SCAN single point with band energies (136 atoms, 36 k-points, bands at 17 k-points, spin-polarised, cell with vacuum): 42 min on 32 vCPUs (Intel Xeon).", "r²SCAN single point with band energies, 4 runs (spin-polarised): from 24 s (68 atoms, 6 k-points, bands at 1 k-point) to 30 min (204 atoms, 6 k-points, bands at 12 k-points, cell with vacuum) on 16 vCPUs (AMD EPYC), summing to 62 min.", "HSE06 single point with band energies (68 atoms, 6 k-points, bands at 2 k-points, spin-polarised): 2.5 min on 32 vCPUs (AMD EPYC).", "HSE06 single point, 3 runs (spin-polarised, cell with vacuum): from 17 min (136 atoms, 2 k-points) to 32 min (68 atoms, 8 k-points) on 16 vCPUs (AMD EPYC), summing to 68 min.", "Together these used 127 vCPU-hours.", "These runs were for 4 cuts of its faces together."]}}